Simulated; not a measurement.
{"formula": "WFeRhIr", "space_group": "I-4m2", "property": "plasma frequency and Fermi velocity", "method": {"name": "r²SCAN", "program": "The DFT code and BoltzTraP2 26.3.1", "known_error": "In our tests on 28 metals, its plasma frequencies missed the measured ones by 13% in the median and were mostly too high, most of all in the magnets Fe and FeSn, at 1.7 and 2.6 times the measured."}, "notes": ["BoltzTraP2 interpolated the bands from 301 irreducible k-points. The sums over the Fermi surface are at 300 K, without spin–orbit coupling. The plasma frequency is Drude's, unscreened. All electrons are taken to have one mean free path λ, which isn't calculated. Correlations that make electrons heavier are left out.", "These are the figures of the magnetic order that is given, and can change much with that order.", "The remaining notes are on the crystal's structure and ground state.", "r²SCAN puts the magnetic metals Cr, Fe and Co too low in energy beside many of their compounds, so one that has been made can seem unstable, most of all where that element is among its competing phases.", "r²SCAN can give a metal moments that are too large, or that the real one lacks, and can choose the wrong order."], "structure": {"cell": {"a": 3.869, "c": 7.442}, "sites": [["W", "2a", 0, 0, 0], ["Fe", "2b", 0, 0, 0.5], ["Rh", "2c", 0, 0.5, 0.25], ["Ir", "2d", 0, 0.5, 0.75]], "relaxed_in": "r²SCAN", "starting_structure": "a calculated one from the Alexandria database"}, "values": {"plasma_frequency_eV": 5.71, "rms_fermi_velocity_1e5_m_per_s": 5.81, "resistivity_times_mean_free_path_1e-16_ohm_m2": 9.4, "lowest_plasma_frequency_eV": 5.66, "highest_plasma_frequency_eV": 5.83, "resistivity_times_mean_free_path_along_best_axis_1e-16_ohm_m2": 9.36, "resistivity_times_mean_free_path_along_worst_axis_1e-16_ohm_m2": 9.42, "spin_polarisation_of_current_percent": 0}, "ground_state": {"method": "r²SCAN", "program": "dft", "energy_above_hull_meV_per_atom": 47, "magnetic_order": "ferromagnetic"}, "notes_on_the_results": {"notes": ["The plasma frequency is 5.66 eV in the ab plane and 5.83 along c, with a root mean square of 5.71.", "The resistivity times λ is 9.42 × 10⁻¹⁶ Ω m² in the ab plane and 9.36 along c, with a harmonic mean of 9.40.", "The mean plasma frequency is 4.04 eV for the majority spin and 4.05 eV for the minority spin, which add in squares. In these sums the two spins have 0.20 and 0.32 states per eV and atom, with root-mean-square velocities of 6.61 and 5.24 × 10⁵ m/s. With one relaxation time, the current's spin polarisation is 0%."]}, "run_times": {"this_property": ["r²SCAN single point with band energies, 3 runs (4 atoms, 3,888 k-points, spin-polarised): from 15 s (bands at 163 k-points) to 16 s (bands at 301 k-points) on 16 vCPUs (AMD EPYC), summing to 46 s.", "BoltzTraP2, band interpolation and Boltzmann transport, 2 runs (4 atoms, 11 bands): 14 s (301 irreducible k-points) and 16 s (163 irreducible k-points) on 4 vCPUs (AMD EPYC).", "Together these used 14 vCPU-minutes."]}}